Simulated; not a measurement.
{"formula": "MnPt7Ge2Bi2", "space_group": "I4/mmm", "property": "magnetic ground state among collinear orders", "method": {"name": "r²SCAN", "program": "dft", "known_error": "On metals of V to Ni other than oxides and halides in our tests, it told rightly whether a magnet has a net moment or is an antiferromagnet in 82 of 96, made strong magnets' net moments 14% too large on average, and gave moments to 13 of 22 that have no magnetic order. Its competing phases and elements may have used any of our builds. Put on one zero, their energies agreed within 0.13 meV per atom in nine of ten, but about one magnetic run in fifty ended in another state."}, "notes": ["The moments are spins alone, and a site's is that within a sphere whose radius is about 0.4 of its atom's shortest bond.", "A label such as Pt1 counts that element's sites, in the structure's order.", "The values with spin–orbit coupling rest on a further run, with no atom moved and the spins started along c. All the others leave it out.", "Plain r²SCAN's moments in the antiferromagnetic metals that we tested were about right where the measured ones are large, but 1 to 2 μB too high where those are about 2 μB or less. Plain r²SCAN also gives moments, small or large, to many metals that have no magnetic order."], "caution": "Some of these results are doubtful; see the notes after them.", "structure": {"cell": {"a": 3.927, "c": 30.367}, "sites": [["Mn", "2a", 0, 0, 0], ["Pt", "2b", 0, 0, 0.5], ["Pt", "4e", 0, 0, 0.3042], ["Pt", "8g", 0, 0.5, 0.0656], ["Ge", "4e", 0, 0, 0.3841], ["Bi", "4e", 0, 0, 0.2106]], "relaxed_in": "r²SCAN", "starting_structure": "a calculated one from the Alexandria database"}, "values": {"magnetic_order": "antiferromagnetic", "kind_of_order_is_decided_in_this_method": true, "net_moment_μB_per_formula_unit": 0.0, "site_moments_μB": {"Mn": [4.05, -4.05], "Pt1": [0.11, -0.11], "Pt3": [0.04, -0.04]}, "with_spin_orbit": {"sizes_of_spin_moments_μB": {"Mn": 4.04}}, "without_it_on_the_same_k_points": {"sizes_of_spin_moments_μB": {"Mn": 4.05}}, "list_of_orders": [{"order": "the ground state's order (spins opposed in none of the Mn–Mn pairs at 3.93 Å and all at 15.40 Å)", "energy_meV_per_magnetic_atom": -11.0}, {"order": "spins opposed in half of the Mn–Mn pairs at 3.93 Å and half at 15.40 Å", "energy_meV_per_magnetic_atom": -4.9}, {"order": "parallel spins", "energy_meV_per_magnetic_atom": 0}, {"order": "spins opposed in all of the Mn–Mn pairs at 3.93 Å and half at 15.40 Å", "energy_meV_per_magnetic_atom": 80}]}, "ground_state": {"method": "r²SCAN", "program": "dft", "energy_above_hull_meV_per_atom": 50}, "notes_on_the_results": {"notes": ["By their coarse meshes of k-points, the list's energies can be several meV off.", "Spins are parallel out to 14.16 Å, and opposed in all of the Mn–Mn pairs at 15.44 Å and in none at 15.71 Å. The spins form alternating (001) layers, 15.2 Å apart.", "This is the lowest state found from four collinear starts. The list's distances and energies, per Mn, are from rougher runs with fewer k-points, on the structure relaxed from parallel spins. With the two compared states relaxed and with the full k-points, this state lies 6.1 meV per Mn below parallel spins."]}}